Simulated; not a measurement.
{"subject": "ZnO with Se on 2.78% of the O sites (1.2×10²¹ cm⁻³)", "series": ["Dopants on 2.78% of the O sites of ZnO (1.2×10²¹ cm⁻³)", "Se on O in ZnO"], "host": {"name": "ZnO", "space_group": "P6_3mc", "conventional_vectors_ang": {"a": [3.235, 0.0, 0.0], "b": [-1.618, 2.802, 0.0], "c": [0.0, 0.0, 5.212]}, "about": "Its lattice was relaxed beforehand in our DFT code, with r²SCAN.", "conduction_edge_at": "Γ", "valence_edge_at": "Γ"}, "cell": {"about": "One neutral dopant in a periodic cell with the undoped lattice, so the dopants form an ordered array, all of them substitutional, with no pairs, clusters or compensating defects. It doesn't show whether so much can be dissolved, or how much of it would be active in a real sample. In particular, one neutral dopant can't form a negative DX centre by taking another's electron.", "formula": "Zn36O35Se", "nearest_dopants_apart_ang": 9.7, "vectors_ang": [[9.706, 0.0, 0.0], [4.853, 8.406, 0.0], [0.0, 0.0, 10.423]]}, "structure": {"method": "r²SCAN in VASP 6.6.1 (our patched build), on a k-mesh of 3×3×3, through Γ, with our own optimiser. PBEsol first relaxed 6 starts with no symmetry in a cell of 72 atoms: the dopant on its site, with its neighbours moved out or in, with a bond broken in either of two ways, and shaken. r²SCAN then relaxed the lowest few there, each with the symmetry that it nearly had, and the best once more with no symmetry and a bond stretched. A form with less symmetry is taken only if it's lower by about 0.03 eV. In r²SCAN, a dopant whose valence differs from the replaced atom's began with a moment, and unless one is given lost it, or was lower without it. A hybrid's own relaxation, which wasn't run, might trap a carrier that this leaves free.", "site": "O site, beside 4 Zn", "point_group": "3m", "keeps_the_site's_symmetry": true, "dopant's_move_ang": 0.06, "bonds_ang": ["Zn 2.311", "Zn 2.311", "Zn 2.311", "Zn 2.342"], "the_replaced_atom's_bonds_ang": ["Zn 1.971", "Zn 1.971", "Zn 1.971", "Zn 1.978"], "atoms_near_the_dopant_ang": ["Se 0.000 0.000 0.000", "Zn -1.870 -1.080 0.822", "Zn 0.000 2.160 0.822", "Zn 1.870 -1.080 0.822", "Zn 0.000 0.000 -2.342", "Zn 0.000 0.000 3.220", "O 1.649 2.855 0.049", "O -1.648 -2.856 0.049", "O 3.297 0.001 0.049", "O 1.648 -2.856 0.049", "O -3.297 0.001 0.049", "O -1.649 2.855 0.049", "O -1.671 -0.965 -2.681", "O 0.000 1.929 -2.681", "O 1.671 -0.965 -2.681", "O -1.670 -0.964 2.770", "O 0.000 1.928 2.770", "O 1.669 -0.964 2.770", "Zn 1.596 2.793 -1.927", "Zn -1.620 -2.779 -1.927", "Zn 3.217 -0.014 -1.927", "Zn 1.620 -2.779 -1.927", "Zn -3.217 -0.014 -1.927", "Zn -1.596 2.793 -1.927", "Zn 3.231 1.865 0.665", "Zn 0.000 -3.731 0.665", "Zn -3.231 1.865 0.665"]}, "lattice_strain": {"method": "r²SCAN in VASP 6.6.1 (our patched build): the doped cell's stress, less the undoped cell's and corrected for the plane waves' cutoff and the forces left on its atoms, over the host's stiffness. This is the strain that would free the cell, to first order, averaged over the dopant's orientations. It includes the free carriers' own effect. The bands below are at the undoped lattice, and the gap's further change is the undoped host's under this strain, in r²SCAN.", "known_error": "Against measured lattices, for 17 dopants in Si, Ge, diamond, GaAs, GaSb and two oxides, the median error in the strain over the dopants' density was 0.25 Å³, or 9%, with every sign right, which passed our check. In those oxides, Nb's in SrTiO₃ was 1% too large, and Sn's in In₂O₃ 37% too small. It has no layered host.", "mean_linear_strain_percent": 0.609, "by_axis_percent": {"across c": 0.596, "along c": 0.636}, "linear_strain_over_the_dopants'_density_ang3": 5.18, "gap's_further_change_eV": -0.028}, "bands": {"method": "Each method is a self-consistent run in VASP 6.6.1 (our patched build) on the structure above, with a Gaussian smearing of 0.08 eV and no spin–orbit coupling. Our own script unfolds its orbitals by projecting them on the host's Bloch states. A doped cell's band edge is where most of the weight of the host's edge state has gone, so the dopant's own states may lie in the gap beyond it. Where the dopant splits degenerate states, an edge or valley is the mean of those that fold onto one k-point of the cell. Changes are from the same cell with no dopant, and an edge's own shift is against the mean potential at the cores of the host's atoms beyond the dopant's neighbours. A share on an atom is that of the weight within all the atoms' spheres. Carriers count as free where over half of their orbital (or 35%, if that gives a whole number of them) lies on the host's few states nearest the edge, or nearly all on its nearest dozen, and the edge itself holds some. Two filled orbitals that share one such state evenly count as one. The plane waves reach 430 eV, with the PAW files O_GW, Se_GW and Zn_GW. The array folds host states near the conduction edge onto each other, and the dopant's self-consistent potential mixes them. The scattering potential is the root-mean-square matrix element between those that first become nearly level, about 1.05 eV from the edge and 0.60 Å⁻¹ apart, times the cell's volume. Where a second band is nearly level at the same wavevector, the mean includes the element with it too, which may be zero by symmetry. In the Born approximation the rate of scattering between them goes as its square. It isn't a mobility, and says nothing of scattering between other states. It's left out where the dopant mixes them strongly with further levels. Levels are from the doped cell's valence edge, and their ranges are over the k-points that were run. The dopant's own are the states with over a quarter of their weight on it, within the energies that were looked at. For these levels, an edge that isn't well defined is taken as the undoped cell's, aligned by the potential at the cores, or, in a cell with no free carriers or partly filled band, as its lowest empty level, if that is higher.", "known_error": "For 11 isovalent dopants in tetrahedral hosts and In₂O₃, HSE06's change of gap, with the lattice free, always had the measured sign, and a median error of 0.02 eV, or 18% (15 to 34% in the meta-GGAs). It missed our check on the differences between one host's dopants. In our tests on F in ZnO and Al in Si, a cutoff of 620 eV with finer grids moved the meta-GGAs' change of gap, Fermi level and mass by at most 1%. For Al in 54 atoms of Si, a finer k-mesh moved HSE06's by 3%, 1% and under 1%. The array's shape matters. For 147 dopants in two shapes of cell, scaled to one concentration, r²SCAN's change of gap differed by a median of 0.012 eV (28% of it), and for one in ten by over 0.04 eV, or more than its own size.", "HSE06, a screened hybrid": {"k_mesh": "2×2×2, shifted off Γ", "spin": "It was run without spin.", "outcome": "It gives no free carriers.", "undoped_gap_eV": 2.514, "conduction_edge": {"shift_eV": 0.082, "weight_kept_percent": 97, "on_the_dopant_percent": 1.4}, "valence_edge": {"note": "It isn't well defined, since the dopant spreads its weight over levels that lie well apart.", "split_between": [{"shift_eV": -0.101, "weight_percent": 64}, {"shift_eV": 0.453, "weight_percent": 28}]}, "gap_between_the_cell's_filled_and_empty_bands_at_the_k_points_run_eV": 2.143, "conduction_band_at_the_level_that_one_electron_for_each_dopant_would_reach": {"slope_over_the_undoped_band's": 1.01, "with_only_the_seven_nearest_put_down_to_the_array": 1.0, "with_the_array's_own_slowing": 0.99, "weight_kept_percent": 95, "on_the_dopant_percent": 1.9, "mostly_in_its_shell": "p", "on_the_replaced_atom_when_undoped_percent": 1.5}, "scattering_potential_for_electrons_eV_ang3": 46.0, "impurity_bands_in_the_gap": [{"mean_eV": 0.31, "range_eV": [0.18, 0.45], "filled_percent": 100, "on_the_dopant_percent": 31, "on_its_neighbours_percent": 16, "can_hold_electrons": 4}], "dopant's_own_levels": [{"shell": "p", "range_at_its_few_k_points_eV": [-0.02, 0.45], "on_the_dopant_percent": 32}], "energies_looked_at_eV": [-1.0, 6.1], "notes": ["Its k-mesh is too coarse to give a wide band's mean level or filling, and may part one such band into several entries."]}, "r²SCAN, a meta-GGA": {"k_mesh": "4×4×4, shifted off Γ", "spin": "It was run without spin.", "outcome": "It gives no free carriers.", "undoped_gap_eV": 1.232, "conduction_edge": {"shift_eV": 0.092, "weight_kept_percent": 97, "on_the_dopant_percent": 1.3}, "valence_edge": {"note": "It isn't well defined, since the dopant spreads its weight over levels that lie well apart.", "split_between": [{"shift_eV": -0.132, "weight_percent": 44}, {"shift_eV": 0.236, "weight_percent": 48}]}, "gap_between_the_cell's_filled_and_empty_bands_at_the_k_points_run_eV": 1.089, "conduction_band_at_the_level_that_one_electron_for_each_dopant_would_reach": {"slope_over_the_undoped_band's": 1.01, "with_only_the_seven_nearest_put_down_to_the_array": 1.0, "with_the_array's_own_slowing": 0.99, "weight_kept_percent": 95, "on_the_dopant_percent": 1.9, "mostly_in_its_shell": "p", "on_the_replaced_atom_when_undoped_percent": 1.6}, "scattering_potential_for_electrons_eV_ang3": 39.0, "impurity_bands_in_the_gap": [{"mean_eV": 0.13, "range_eV": [0.06, 0.24], "filled_percent": 100, "on_the_dopant_percent": 21, "on_its_neighbours_percent": 16, "can_hold_electrons": 2}], "energies_looked_at_eV": [-1.3, 4.8]}, "TASK, a meta-GGA made for band gaps": {"k_mesh": "4×4×4, shifted off Γ", "spin": "It was run without spin.", "outcome": "It gives no free carriers.", "undoped_gap_eV": 2.069, "gap_change_eV": -0.134, "conduction_edge": {"shift_eV": 0.084, "weight_kept_percent": 97, "on_the_dopant_percent": 1.3}, "valence_edge": {"shift_eV": 0.218, "weight_kept_percent": 54, "on_the_dopant_percent": 17.0, "split_between": [{"shift_eV": -0.143, "weight_percent": 39}, {"shift_eV": 0.218, "weight_percent": 53}]}, "gap_between_the_cell's_filled_and_empty_bands_at_the_k_points_run_eV": 1.935, "conduction_band_at_the_level_that_one_electron_for_each_dopant_would_reach": {"slope_over_the_undoped_band's": 1.01, "with_only_the_seven_nearest_put_down_to_the_array": 1.0, "with_the_array's_own_slowing": 0.99, "weight_kept_percent": 95, "on_the_dopant_percent": 1.7, "mostly_in_its_shell": "p", "on_the_replaced_atom_when_undoped_percent": 1.5}, "scattering_potential_for_electrons_eV_ang3": 51.0}, "LAK, a meta-GGA made for gaps and bonding": {"k_mesh": "4×4×4, shifted off Γ", "spin": "It was run without spin.", "outcome": "It gives no free carriers.", "undoped_gap_eV": 1.465, "gap_change_eV": -0.119, "conduction_edge": {"shift_eV": 0.102, "weight_kept_percent": 96, "on_the_dopant_percent": 1.3}, "valence_edge": {"shift_eV": 0.221, "weight_kept_percent": 51, "on_the_dopant_percent": 18.0, "split_between": [{"shift_eV": -0.136, "weight_percent": 42}, {"shift_eV": 0.221, "weight_percent": 50}]}, "gap_between_the_cell's_filled_and_empty_bands_at_the_k_points_run_eV": 1.346, "conduction_band_at_the_level_that_one_electron_for_each_dopant_would_reach": {"slope_over_the_undoped_band's": 1.01, "with_only_the_seven_nearest_put_down_to_the_array": 1.0, "with_the_array's_own_slowing": 0.99, "weight_kept_percent": 95, "on_the_dopant_percent": 1.8, "mostly_in_its_shell": "p", "on_the_replaced_atom_when_undoped_percent": 1.5}, "scattering_potential_for_electrons_eV_ang3": 43.0}, "agreement": "The methods agree on the number of free carriers. At the undoped lattice the gap narrows in TASK and LAK."}, "run_times": ["PBEsol relaxation of a doped cell in VASP, 6 runs (72 atoms): 511 to 974 s each on 8 vCPUs (AMD EPYC).", "r²SCAN relaxation of a doped cell in VASP, 2 runs (72 atoms): 1,006 to 2,746 s each on 32 vCPUs (AMD EPYC).", "r²SCAN stress of the doped cell in VASP (72 atoms): 1,433 s on 16 vCPUs (AMD EPYC).", "r²SCAN stress of the undoped cell in VASP (72 atoms): 1,327 s on 16 vCPUs (AMD EPYC).", "r²SCAN bands of the doped cell in VASP (72 atoms): 1,315 s on 32 vCPUs (AMD EPYC).", "r²SCAN bands of the undoped cell in VASP (72 atoms): 397 s on 32 vCPUs (AMD EPYC).", "TASK bands of the doped cell in VASP (72 atoms): 1,354 s on 32 vCPUs (Intel Xeon).", "TASK bands of the undoped cell in VASP (72 atoms): 701 s on 32 vCPUs (AMD EPYC).", "LAK bands of the doped cell in VASP (72 atoms): 977 s on 32 vCPUs (AMD EPYC).", "LAK bands of the undoped cell in VASP (72 atoms): 556 s on 32 vCPUs (AMD EPYC).", "HSE06 bands of the doped cell in VASP (72 atoms): 3,773 s on 32 vCPUs (AMD EPYC).", "HSE06 bands of the undoped cell in VASP (72 atoms): 3,887 s on 32 vCPUs (Intel Xeon)."]}